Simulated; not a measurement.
{"fragment": "cyclo[CCHCHCHCHCH]", "formula": "C6H5", "face": "C54-TiSi₂(131)", "about": "Part of a network of reactions for the thermal atomic layer deposition of TiSi2 on itself. The slab was cut from the crystal at rev-vdW-DF2's lattice (a = 4.805, b = 8.267, c = 8.541 Å), and is 7.5 Å thick, with its lowest 50% of atoms held and Si and Ti outermost. In rev-vdW-DF2 its surface energy is 10% above that of the lowest face that was tried, (111), at chemical potentials midway between those of the film's equilibria with its two neighbouring solids. In rev-vdW-DF2's tests of this slab with Cl, CO and an adatom, a finer k-mesh than the energies' moved an energy of adsorption by up to 0.01 eV (0.8%), a wider cell (where the site was the same) by 0.008 eV (0.5%), and more held layers by 0.01 eV (0.7%), where the percentages are of those energies' mean size. By rev-vdW-DF2's static energies this ending would take up more Si even at the film's Si-poor limit, so a lone fragment here binds to a face that would probably be partly covered. The film is taken to be this form of the crystal, though it may grow in another, or be amorphous.", "method": "Plane-wave PAW DFT. rev-vdW-DF2 made the structures and vibrations, from starts that learned potentials proposed, and r²SCAN+rVV10, optB88-vdW and RPBE are single points on those structures. optB88-vdW is close kin to rev-vdW-DF2, so their agreement shows little, and RPBE has no dispersion, so it binds large fragments too weakly. A star marks what is adsorbed. Each fragment is alone in its cell on a clean face, where a film that grows is crowded and rough. Energies are electronic, with no zero-point energy unless they say so. The slab is Ti24Si48, with its lowest 36 atoms held, in a cell of 1.11 nm² by 25 Å, with a dipole correction. Its k-mesh is 2×2 shifted for structures and 3×3 shifted for energies, which are extrapolated from a Gaussian smearing of 0.2 eV. Each energy had a search for lower electronic states. rev-vdW-DF2's also tested for a magnet, and the other methods have spin only where it found one. Free molecules and solids were relaxed in rev-vdW-DF2 too, in cells and meshes of their own, and each method has one cutoff for them and the slab. Atoms count as bonded within 1.22 times the sum of their covalent radii plus 0.1 Å, and hollows of different stacking aren't told apart. Wavenumbers are with the slab held still, so by the reduced mass the stretch of a bond to one of its atoms is too low, by up to about half where that atom is much the lighter.", "search": "The learned potential PET-MAD relaxed 112 starts, which were made by docking it at random sites. It then tried 96 changes to the lowest. Another learned potential relaxed 144 more starts. DFT relaxed 5 of the proposed structures.", "known_errors": ["Against 9 binding energies of H, O and small molecules on Ru, Rh and Ir, derived from measurements, the mean absolute error was 0.33 eV (29% of the mean size) in rev-vdW-DF2, 0.49 (43%) in r²SCAN+rVV10, 0.33 (29%) in optB88-vdW and 0.29 (25%) in RPBE. In rev-vdW-DF2, all of them were too strong. RPBE's error is mostly that of NH₃ and two alkanes, which it binds too weakly or not at all. In rev-vdW-DF2, 7 differences between them of over 0.2 eV (0.61 on average) were 25% off, and 100% had the right sign. So rev-vdW-DF2 missed our pass mark (0.2 eV and 25%, with differences under 50% off and 85% right in sign). Trends between faces are barely tested. No measured case had a halogen, a precursor or a large ligand, or was on Mo or a compound.", "A random 75 early fragments were searched again, about three times as hard and from another seed. In rev-vdW-DF2 that found a state over 0.1 eV lower (3% of a mean formation energy) in 6 of them, by at most 0.8 eV. The larger ones among them had had about 50 to 65 starts on PET-MAD, where later ones have 112."], "formation_energy_eV": {"reaction": "6 CH4(g) → cyclo[CCHCHCHCHCH]* + 9.5 H2(g)", "rev-vdW-DF2": 5.25, "r²SCAN+rVV10": 6.18, "optB88-vdW": 5.23, "RPBE": 7.29, "range": "2.06 eV, 34% of their mean size (0.95 eV without RPBE)", "signs": "agree"}, "in_rev-vdW-DF2": {"bonded": "C to 1 Si and 1 Ti; C to 1 Ti (×5)", "bonds_to_the_slab_Å": {"C1–Si(s)": [1.9], "C1–Ti(s)": [2.28], "C2–Ti(s)": [2.35], "C4–Ti(s)": [2.43], "C6–Ti(s)": [2.45], "C8–Ti(s)": [2.47], "C10–Ti(s)": [2.4]}, "own_bonds_Å": {"C1–C2": 1.44, "C2–C4": 1.41, "C4–C6": 1.41, "C6–C8": 1.41, "C1–C10": 1.42, "C8–C10": 1.41}, "bader_charge_e": -1.11, "bader_charges_e": {"C1": -0.76, "C2": -0.15, "C4": -0.1, "C6": -0.1, "C8": -0.11, "C10": -0.11}, "work_function_eV": {"clean": 4.38, "with_it": 4.03}, "d_band_centre_of_the_bonded_atoms_when_clean_eV": 0.95, "largest_move_of_a_slab_atom_Å": 0.3, "wavenumbers_cm-1": "114 167 177 244 276 315 429 472 595 613 647 765 819 860 868 914 964 990 1000 1030 1122 1132 1240 1344 1377 1401 1461 1475 3029 3042 3076 3091 3104", "poses_and_their_eV_above_it_on_the_structures_mesh": [["C to 1 Si and 1 Ti; C to 1 Ti (×5)", 0.0], ["C to 1 Si and 1 Ti; C to 2 Ti; H to 1 Ti; C to 1 Ti (×4)", 0.11], ["C to 1 Si and 1 Ti (×2); C to 1 Ti (×2)", 0.43], ["C to 1 Si and 2 Ti; C to 1 Ti (×2)", 0.44]], "structure_Å": "C1 0.00 0.00 1.61; C2 1.08 0.90 1.91; H3 0.91 1.98 1.88; C4 2.35 0.41 2.30; H5 3.17 1.12 2.47; C6 2.55 -0.97 2.46; H7 3.54 -1.35 2.74; C8 1.47 -1.86 2.31; H9 1.61 -2.93 2.48; C10 0.20 -1.37 1.92; H11 -0.63 -2.07 1.80; Si(s) -1.11 0.60 0.18; Ti(s) 1.68 -0.60 0.20"}, "run_times": ["a search for a fragment's poses with the learned potential PET-MAD (83 atoms): 683 s on 16 vCPUs (AMD EPYC).", "relaxations with a learned potential, and not DFT (83 atoms): 33 s on one shared H100.", "rev-vdW-DF2 relaxation of a slab, 6 runs (72 to 83 atoms): 31 to 176 s each on 16 vCPUs (AMD EPYC, Intel Xeon).", "rev-vdW-DF2 single point on a slab, with a search for lower electronic states, 3 runs (72 to 83 atoms): 14 to 604 s each on 16 vCPUs (AMD EPYC, Intel Xeon).", "r²SCAN+rVV10 single point on a slab, with a search for lower electronic states, 2 runs (72 to 83 atoms): 104 to 193 s each on 16 vCPUs (AMD EPYC, Intel Xeon).", "optB88-vdW single point on a slab, with a search for lower electronic states, 2 runs (72 to 83 atoms): 31 to 39 s each on 16 vCPUs (AMD EPYC).", "RPBE single point on a slab, with a search for lower electronic states, 2 runs (72 to 83 atoms): 36 to 40 s each on 16 vCPUs (AMD EPYC, Intel Xeon).", "rev-vdW-DF2 force constants of an adsorbate by finite differences in the DFT code, 2 runs (83 atoms): 365 to 367 s each on 16 vCPUs (AMD EPYC)."]}